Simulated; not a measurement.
{"formula": "LaNi3Al9", "space_group": "R32", "property": "optical response and colour of a metal", "method": {"name": "r²SCAN", "program": "dft", "known_error": "In our tests on 21 metals, its reflectance near 633 nm missed the measured one by 4 percentage points in the median, but by 19 to 28 in copper, TiN and AuAl₂, and in an earlier test by 38 in VN."}, "notes": ["The spectrum is that of independent particles, without local fields or spin–orbit coupling. The free electrons' damping isn't calculated, but taken as 0.1 eV. The transitions between bands are smeared by 0.1 eV, and their lifetimes, which would smooth peaks and dips, are left out.", "A reflectance is a flat surface's at normal incidence, and the colour is that of its mirror reflection in daylight. They and ε are means over polarisations. The film is free-standing and has that mean ε, and the sunlight is AM1.5G. The sphere is far smaller than the wavelength, and a value for a range is a mean over photon energy.", "r²SCAN misplaces the f levels of La, so the transitions from or to them are unreliable.", "The lowest plasmon is taken as the first energy at which ε₁ rises through zero with an ε₂ under 2, or under 5 if that zero is sharp. The strongest peak of energy loss can lie far higher. Over 8 eV ε₁ often grazes zero, so the plasmon can be many eV wide, and another zero could have counted. Its energy hasn't been tested against measurement."], "values": {"unscreened_plasma_energy_of_free_electrons_eV": 3.2, "least_unscreened_plasma_energy_over_polarisations_eV": 3.09, "polarisation_of_plasmon_and_onset": "none, as they are those of the mean ε", "lowest_plasmon_eV": 15.27, "interband_onset_eV": null, "reflectance_percent": {"450 nm": 57, "550 nm": 56, "633 nm": 53, "650 nm": 52}, "permittivity_at_633_nm": {"ε1": 15, "ε2": 25}, "interband_ε2": {"0.5 eV": 26, "0.75 eV": 15, "1 eV": 17, "1.25 eV": 22, "1.5 eV": 23, "2 eV": 26, "3 eV": 21, "5 eV": 9.5}, "colour_CIELAB": {"L*": 79, "a*": -2, "b*": -1, "C*": 2}, "sunlight_absorbed_by_an_opaque_piece_percent": 47, "daylight_through_a_10_nm_film_percent": 15, "width_of_hyperbolic_range_eV": 0.0, "absorption_of_a_small_sphere_in_water_um2_per_um3": {"400 to 700 nm": 9.4, "700 to 1350 nm": 3.8}, "mean_interband_ε2_from_800_to_2500_nm": 20}, "structure": {"cell": {"a": 7.328, "c": 27.677}, "sites": [["La", "6c", 0, 0, 0.1667], ["Ni", "18f", 0, 0.6613, 0.4169], ["Al", "6c", 0, 0, 0.0506], ["Al", "6c", 0, 0, 0.2828], ["Al", "6c", 0, 0, 0.3848], ["Al", "9d", 0.6658, 0, 0], ["Al", "9e", 0.797, 0, 0.5], ["Al", "18f", 0, 0.3257, 0.4287]], "relaxed_in": "r²SCAN", "starting_structure": "a guess, made by putting other elements into another crystal's structure, and relaxing or resizing it with learned potentials"}, "ground_state": {"method": "r²SCAN", "program": "dft", "energy_above_hull_meV_per_atom": 14, "magnetic_order": "none"}, "notes_on_the_results": {"notes": ["The free electrons' plasma energy is 3.20 eV (3.3 across c and 3.1 along c). The mean ε₁ first rises through zero at 0.73 eV, but with an ε₂ of 18 that is too damped to count as a plasmon. The lowest zero that is sharp, or has little loss, is the plasmon at 15.27 eV.", "Up to 8 eV, the mean ε₂ of the transitions between bands has a local peak of 29 at 2.2 eV. It is already over 1 at 0.3 eV, the lowest energy that is looked at, so no onset is given. A clear window, in which it stays under 1 just above the plasmon, is looked for only where the plasmon lies under 5 eV.", "At 633 nm, depending on the polarisation, it reflects 52% across c and 55% along c, a contrast of 3 points.", "The absorption of a small sphere of it in water has no strong, clear peak between 0.5 and 5 eV, but rises to 50 μm² per μm³ by 5 eV. The sphere's plasmon needs ε₁ near −3.5 and a small ε₂.", "From 2.43 eV to 2.92 eV, ε₁ is negative for one polarisation and positive for another, and that is the widest of several such stretches. But to count as hyperbolic it has to be larger in size than ε₂ in both, and no such range is 0.05 eV wide. Within that stretch it comes nearest at 2.68 eV, where ε is 2.2 + 25i across c and −2.1 + 24i along c."]}, "run_times": {"this_property": ["r²SCAN single point with independent-particle optics (26 atoms, 196 k-points, 275 bands, k·p interpolation between the k-points): 99 s on 16 vCPUs (AMD EPYC)."]}}